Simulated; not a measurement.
{"material": "monolayer ZrSe₃ on Ir(111)", "family": "contacts to monolayer semiconductors", "design": {"channel": "ZrSe3", "contact": "Ir", "face": null}, "system": "monolayer ZrSe₃ on Ir(111)", "channel": "ZrSe₃", "contact": "Ir", "contact_structure": "fcc", "contact_face": "(111)", "method": "One unstrained sheet on a slab of the contact, relaxed in r²SCAN+rVV10 by our DFT code, with 0.1 eV of Gaussian smearing, from a structure that the learned potential PET-MAD had chosen and relaxed. The free sheet's HSE06 band edges, with spin–orbit shifts from r²SCAN in VASP, are placed by the electrostatic potential at the sheet's innermost atoms. The values are the cells' weighted mean.", "check_against_measurements": {"summary": "Against published spectra of 18 monolayers on clean conductors (such as those of Bruix et al.), hole barriers were 0.20 eV off (root mean square, and 0.64 at worst), and the change from one channel to another 0.13 eV off, while three monolayer transistors' electron barriers (Xing et al. and Liu et al.) were 0.16 to 0.63 eV under the calculated ones. The change from one contact to another is much less sure: in those spectra it was 0.23 eV off, no better than predicting no change (0.20), and in devices, mostly of thicker flakes that were calculated as one sheet, it was 0.34 eV off against 0.42, a gain that rests on one laboratory's series, with only 5 of 14 large calculated changes measured at half their size or more. One more measured contact gave no result, as its relaxation didn't settle. A later comparison, with one spectrum each of MoSSe, WSSe, PtTe₂, phosphorene, arsenene and PbI₂ (such as that of Sakano et al.), was worse: their hole barriers were 0.38 eV off (0.73 for phosphorene), and a change of channel 0.41 eV, against 0.73 for predicting none. Beyond those, only the dichalcogenides of Mo and W, PtSe₂, InSe and GaSe were compared. The other properties, the metallic compounds and most of the other contacts weren't.", "properties": {"electron barrier": {"bar": "missed, with an error of 0.23 eV in a change of contact in spectra, against 0.20 for predicting no change, though it met the bar in devices and, over all the spectra, for a change of channel", "least_change_taken_as_resolved": "0.45 eV"}, "hole barrier": {"bar": "missed, with an error of 0.23 eV in a change of contact in spectra, against 0.20 for predicting no change, though it met the bar in devices and, over all the spectra, for a change of channel", "least_change_taken_as_resolved": "0.45 eV"}}, "failed": {"a barrier's change between two contacts, against spectra": "an error in a change of 0.23 eV, against a bar of 0.40 and 0.20 for predicting no change, though it beat that against devices"}}, "limits": "This is an ideal, clean and static contact to an undoped sheet, unlike a metal that is evaporated straight onto one. The free sheet's edges are moved rigidly, which leaves out the contact's screening of the gap and the mixing of their states. Barriers read from transistors can be far lower. Only pure Fe, Co and Ni have spin, and no charge density wave is looked for, though a contact's free top layer can relax into one. The sheet can shift one thin slab's work function by up to about 0.3 eV.", "caution": "Some of these results are doubtful; see the notes after them.", "definitions": "The electron barrier is the sheet's conduction edge less the Fermi level, and the hole barrier the Fermi level less its valence edge. The spacing is between the two facing planes of atoms. The work of separation parts the two without letting either relax.", "free_sheet": {"structure": "ZrSe₃ type", "lattice_A": [3.761, 5.448], "ionisation_energy_eV": 5.752, "electron_affinity_eV": 4.528}, "values": {"electron_barrier_eV": 0.207, "hole_barrier_eV": 1.017, "work_function_of_slab_underside_eV": 5.614, "vacuum_level_change_on_adding_sheet_eV": -0.704, "rigid_work_of_separation_J_per_m2": 1.881, "spacing_between_outer_planes_A": 2.407}, "cells": [{"contact_thickness": "4 planes", "contact_strains": [0.005, 0.0014], "area_A2": 102.46, "weight": 0.5, "values": {"electron_barrier_eV": 0.216, "hole_barrier_eV": 1.008, "work_function_of_slab_underside_eV": 5.598, "vacuum_level_change_on_adding_sheet_eV": -0.69, "rigid_work_of_separation_J_per_m2": 1.809, "spacing_between_outer_planes_A": 2.414}, "largest_force_eV_per_A": 0.019, "structure_from_learned_potential": {"cell_A": [[0.0, 5.448, 0.0], [-18.805, 0.0, 0.0], [0.0, 0.0, 29.26]], "symbols": ["Zr", "Zr", "Se", "Se", "Se", "Se", "Se", "Se", "Zr", "Zr", "Se", "Se", "Se", "Se", "Se", "Se", "Zr", "Zr", "Se", "Se", "Se", "Se", "Se", "Se", "Zr", "Zr", "Se", "Se", "Se", "Se", "Se", "Se", "Zr", "Zr", "Se", "Se", "Se", "Se", "Se", "Se", "Ir", "Ir", "Ir", "Ir", "Ir", "Ir", "Ir", "Ir", "Ir", "Ir", "Ir", "Ir", "Ir", "Ir", "Ir", "Ir", "Ir", "Ir", "Ir", "Ir", "Ir", "Ir", "Ir", "Ir", "Ir", "Ir", "Ir", "Ir", "Ir", "Ir", "Ir", "Ir", "Ir", "Ir", "Ir", "Ir", "Ir", "Ir", "Ir", "Ir", "Ir", "Ir", "Ir", "Ir", "Ir", "Ir", "Ir", "Ir", "Ir", "Ir", "Ir", "Ir", "Ir", "Ir", "Ir", "Ir", "Ir", "Ir", "Ir", "Ir", "Ir", "Ir", "Ir", "Ir"], "positions_A": [[-27.29, 3.539, 20.585], [-25.487, 6.492, 17.455], [-27.389, 5.046, 15.963], [-25.379, 4.749, 22.157], [-27.52, 7.795, 16.004], [-25.357, 7.837, 22.12], [-27.257, 6.289, 19.538], [-25.475, 9.116, 18.523], [-23.529, 3.605, 20.462], [-21.572, 6.492, 17.453], [-23.529, 5.213, 16.022], [-21.679, 4.75, 22.155], [-23.528, 7.958, 16.031], [-21.701, 7.838, 22.118], [-23.528, 6.378, 19.395], [-21.581, 9.116, 18.521], [-19.768, 3.541, 20.583], [-17.859, 6.132, 17.665], [-19.674, 5.049, 15.945], [-17.876, 4.656, 22.223], [-19.541, 7.801, 15.994], [-17.926, 7.742, 22.22], [-19.802, 6.29, 19.535], [-17.866, 8.891, 18.653], [-15.996, 3.416, 20.621], [-14.125, 5.876, 17.51], [-16.093, 4.469, 16.052], [-14.128, 4.591, 22.24], [-16.016, 7.211, 16.02], [-14.128, 7.678, 22.26], [-15.953, 6.096, 19.569], [-14.125, 8.741, 18.599], [-12.257, 3.415, 20.622], [-10.396, 6.14, 17.667], [-12.152, 4.468, 16.044], [-10.378, 4.654, 22.225], [-12.241, 7.212, 16.009], [-10.328, 7.741, 22.223], [-12.301, 6.095, 19.571], [-10.389, 8.893, 18.656], [-16.439, 4.162, 13.617], [-16.434, 1.424, 13.6], [-14.099, 2.756, 13.508], [-11.75, 4.169, 13.614], [-14.097, 0.026, 13.5], [-11.758, 1.431, 13.596], [-9.373, 2.682, 13.598], [-7.029, 4.081, 13.509], [-9.366, -0.032, 13.59], [-7.025, 1.361, 13.502], [-4.69, 2.676, 13.608], [-2.366, 4.062, 13.508], [-4.693, -0.038, 13.598], [-2.365, 1.342, 13.502], [-0.015, 2.665, 13.596], [-0.021, -0.047, 13.586], [-17.238, 0.0, 11.356], [-17.238, 2.724, 11.356], [-14.888, 4.086, 11.356], [-12.537, 0.0, 11.356], [-14.888, 1.362, 11.356], [-12.537, 2.724, 11.356], [-10.186, 4.086, 11.356], [-7.836, 5.448, 11.356], [-10.186, 1.362, 11.356], [-7.836, 2.724, 11.356], [-5.485, 4.086, 11.356], [-3.134, 5.448, 11.356], [-5.485, 1.362, 11.356], [-3.134, 2.724, 11.356], [-0.784, 4.086, 11.356], [-0.784, 1.362, 11.356], [-18.022, 1.362, 9.172], [-18.022, 4.086, 9.172], [-15.671, 5.448, 9.172], [-13.32, 1.362, 9.172], [-15.671, 2.724, 9.172], [-13.32, 4.086, 9.172], [-10.97, 5.448, 9.172], [-8.619, 1.362, 9.172], [-10.97, 2.724, 9.172], [-8.619, 4.086, 9.172], [-6.268, 5.448, 9.172], [-3.918, 1.362, 9.172], [-6.268, 2.724, 9.172], [-3.918, 4.086, 9.172], [-1.567, 5.448, 9.172], [-1.567, 2.724, 9.172], [0.0, 2.724, 7.0], [0.0, 0.0, 7.0], [-16.455, 1.362, 7.0], [-14.104, 2.724, 7.0], [-16.455, 4.086, 7.0], [-14.104, 0.0, 7.0], [-11.753, 1.362, 7.0], [-9.403, 2.724, 7.0], [-11.753, 4.086, 7.0], [-9.403, 0.0, 7.0], [-7.052, 1.362, 7.0], [-4.701, 2.724, 7.0], [-7.052, 4.086, 7.0], [-4.701, 0.0, 7.0], [-2.351, 1.362, 7.0], [-2.351, 4.086, 7.0]]}, "structure_after_dft": {"cell_A": [[0.0, 5.448, 0.0], [-18.805, 0.0, 0.0], [0.0, 0.0, 29.26]], "symbols": ["Zr", "Zr", "Se", "Se", "Se", "Se", "Se", "Se", "Zr", "Zr", "Se", "Se", "Se", "Se", "Se", "Se", "Zr", "Zr", "Se", "Se", "Se", "Se", "Se", "Se", "Zr", "Zr", "Se", "Se", "Se", "Se", "Se", "Se", "Zr", "Zr", "Se", "Se", "Se", "Se", "Se", "Se", "Ir", "Ir", "Ir", "Ir", "Ir", "Ir", "Ir", "Ir", "Ir", "Ir", "Ir", "Ir", "Ir", "Ir", "Ir", "Ir", "Ir", "Ir", "Ir", "Ir", "Ir", "Ir", "Ir", "Ir", "Ir", "Ir", "Ir", "Ir", "Ir", "Ir", "Ir", "Ir", "Ir", "Ir", "Ir", "Ir", "Ir", "Ir", "Ir", "Ir", "Ir", "Ir", "Ir", "Ir", "Ir", "Ir", "Ir", "Ir", "Ir", "Ir", "Ir", "Ir", "Ir", "Ir", "Ir", "Ir", "Ir", "Ir", "Ir", "Ir", "Ir", "Ir", "Ir", "Ir"], "positions_A": [[-27.293, 3.472, 20.528], [-25.466, 6.436, 17.456], [-27.26, 4.927, 15.918], [-25.408, 4.698, 22.115], [-27.447, 7.705, 15.962], [-25.366, 7.783, 22.091], [-27.266, 6.213, 19.517], [-25.459, 9.055, 18.507], [-23.534, 3.556, 20.449], [-21.614, 6.418, 17.464], [-23.54, 5.157, 16.047], [-21.651, 4.69, 22.109], [-23.533, 7.918, 16.055], [-21.702, 7.775, 22.084], [-23.537, 6.316, 19.423], [-21.613, 9.043, 18.502], [-19.776, 3.458, 20.515], [-17.922, 5.999, 17.539], [-19.858, 4.874, 15.882], [-17.849, 4.569, 22.106], [-19.644, 7.659, 15.928], [-17.93, 7.656, 22.136], [-19.799, 6.194, 19.502], [-17.919, 8.778, 18.542], [-16.016, 3.305, 20.49], [-14.126, 5.811, 17.439], [-16.117, 4.405, 16.045], [-14.143, 4.488, 22.102], [-16.037, 7.168, 16.025], [-14.139, 7.57, 22.126], [-16.003, 5.997, 19.469], [-14.126, 8.652, 18.515], [-12.254, 3.313, 20.51], [-10.353, 6.04, 17.575], [-12.13, 4.426, 16.039], [-10.418, 4.579, 22.127], [-12.221, 7.191, 16.021], [-10.333, 7.666, 22.15], [-12.278, 6.006, 19.492], [-10.355, 8.804, 18.566], [-16.432, 4.136, 13.613], [-16.426, 1.403, 13.601], [-14.097, 2.747, 13.516], [-11.756, 4.148, 13.612], [-14.094, 0.017, 13.536], [-11.764, 1.417, 13.605], [-9.391, 2.693, 13.585], [-7.039, 4.086, 13.534], [-9.384, -0.024, 13.587], [-7.038, 1.366, 13.555], [-4.693, 2.67, 13.622], [-2.349, 4.077, 13.541], [-4.694, -0.048, 13.613], [-2.343, 1.362, 13.562], [0.01, 2.675, 13.577], [0.004, -0.044, 13.591], [-17.238, 0.0, 11.396], [-17.238, 2.724, 11.396], [-14.888, 4.086, 11.396], [-12.537, 0.0, 11.396], [-14.888, 1.362, 11.396], [-12.537, 2.724, 11.396], [-10.186, 4.086, 11.396], [-7.836, 5.448, 11.396], [-10.186, 1.362, 11.396], [-7.836, 2.724, 11.396], [-5.485, 4.086, 11.396], [-3.134, 5.448, 11.396], [-5.485, 1.362, 11.396], [-3.134, 2.724, 11.396], [-0.784, 4.086, 11.396], [-0.784, 1.362, 11.396], [-18.022, 1.362, 9.206], [-18.022, 4.086, 9.206], [-15.671, 5.448, 9.206], [-13.32, 1.362, 9.206], [-15.671, 2.724, 9.206], [-13.32, 4.086, 9.206], [-10.97, 5.448, 9.206], [-8.619, 1.362, 9.206], [-10.97, 2.724, 9.206], [-8.619, 4.086, 9.206], [-6.268, 5.448, 9.206], [-3.918, 1.362, 9.206], [-6.268, 2.724, 9.206], [-3.918, 4.086, 9.206], [-1.567, 5.448, 9.206], [-1.567, 2.724, 9.206], [0.0, 2.724, 7.042], [0.0, 0.0, 7.042], [-16.455, 1.362, 7.042], [-14.104, 2.724, 7.042], [-16.455, 4.086, 7.042], [-14.104, 0.0, 7.042], [-11.753, 1.362, 7.042], [-9.403, 2.724, 7.042], [-11.753, 4.086, 7.042], [-9.403, 0.0, 7.042], [-7.052, 1.362, 7.042], [-4.701, 2.724, 7.042], [-7.052, 4.086, 7.042], [-4.701, 0.0, 7.042], [-2.351, 1.362, 7.042], [-2.351, 4.086, 7.042]]}}, {"contact_thickness": "5 planes", "contact_strains": [0.005, 0.0014], "area_A2": 102.46, "weight": 0.5, "values": {"electron_barrier_eV": 0.199, "hole_barrier_eV": 1.025, "work_function_of_slab_underside_eV": 5.629, "vacuum_level_change_on_adding_sheet_eV": -0.718, "rigid_work_of_separation_J_per_m2": 1.952, "spacing_between_outer_planes_A": 2.4}, "largest_force_eV_per_A": 0.039, "structure_from_learned_potential": {"cell_A": [[0.0, 5.448, 0.0], [-18.805, 0.0, 0.0], [0.0, 0.0, 31.458]], "symbols": ["Zr", "Zr", "Se", "Se", "Se", "Se", "Se", "Se", "Zr", "Zr", "Se", "Se", "Se", "Se", "Se", "Se", "Zr", "Zr", "Se", "Se", "Se", "Se", "Se", "Se", "Zr", "Zr", "Se", "Se", "Se", "Se", "Se", "Se", "Zr", "Zr", "Se", "Se", "Se", "Se", "Se", "Se", "Ir", "Ir", "Ir", "Ir", "Ir", "Ir", "Ir", "Ir", "Ir", "Ir", "Ir", "Ir", "Ir", "Ir", "Ir", "Ir", "Ir", "Ir", "Ir", "Ir", "Ir", "Ir", "Ir", "Ir", "Ir", "Ir", "Ir", "Ir", "Ir", "Ir", "Ir", "Ir", "Ir", "Ir", "Ir", "Ir", "Ir", "Ir", "Ir", "Ir", "Ir", "Ir", "Ir", "Ir", "Ir", "Ir", "Ir", "Ir", "Ir", "Ir", "Ir", "Ir", "Ir", "Ir", "Ir", "Ir", "Ir", "Ir", "Ir", "Ir", "Ir", "Ir", "Ir", "Ir", "Ir", "Ir", "Ir", "Ir", "Ir", "Ir", "Ir", "Ir", "Ir", "Ir", "Ir", "Ir", "Ir", "Ir", "Ir", "Ir"], "positions_A": [[-27.252, 3.552, 22.824], [-25.459, 6.475, 19.696], [-27.353, 5.028, 18.186], [-25.333, 4.727, 24.392], [-27.494, 7.773, 18.232], [-25.342, 7.827, 24.362], [-27.232, 6.294, 21.774], [-25.443, 9.102, 20.761], [-23.499, 3.575, 22.706], [-21.55, 6.489, 19.685], [-23.506, 5.199, 18.259], [-21.654, 4.734, 24.388], [-23.51, 7.937, 18.265], [-21.647, 7.824, 24.355], [-23.498, 6.356, 21.632], [-21.556, 9.11, 20.754], [-19.737, 3.558, 22.811], [-17.831, 6.168, 19.89], [-19.646, 5.07, 18.178], [-17.861, 4.717, 24.437], [-19.516, 7.819, 18.228], [-17.854, 7.801, 24.432], [-19.769, 6.308, 21.762], [-17.842, 8.939, 20.873], [-15.959, 3.512, 22.826], [-14.1, 5.896, 19.715], [-16.078, 4.492, 18.269], [-14.093, 4.695, 24.443], [-15.992, 7.234, 18.235], [-14.093, 7.785, 24.458], [-15.916, 6.17, 21.777], [-14.096, 8.797, 20.807], [-12.228, 3.507, 22.825], [-10.359, 6.135, 19.892], [-12.121, 4.461, 18.27], [-10.331, 4.713, 24.439], [-12.203, 7.202, 18.235], [-10.338, 7.799, 24.44], [-12.276, 6.16, 21.774], [-10.342, 8.917, 20.877], [-16.438, 4.162, 15.839], [-16.433, 1.426, 15.825], [-14.097, 2.754, 15.737], [-11.75, 4.166, 15.84], [-14.093, 0.023, 15.734], [-11.758, 1.426, 15.825], [-9.37, 2.677, 15.825], [-7.029, 4.077, 15.74], [-9.362, -0.036, 15.817], [-7.026, 1.357, 15.732], [-4.688, 2.668, 15.84], [-2.368, 4.055, 15.739], [-4.691, -0.048, 15.832], [-2.367, 1.335, 15.734], [-0.017, 2.662, 15.826], [-0.024, -0.048, 15.814], [-17.238, 0.0, 13.595], [-17.238, 2.724, 13.595], [-14.888, 4.086, 13.595], [-12.537, 0.0, 13.595], [-14.888, 1.362, 13.595], [-12.537, 2.724, 13.595], [-10.186, 4.086, 13.595], [-7.836, 5.448, 13.595], [-10.186, 1.362, 13.595], [-7.836, 2.724, 13.595], [-5.485, 4.086, 13.595], [-3.134, 5.448, 13.595], [-5.485, 1.362, 13.595], [-3.134, 2.724, 13.595], [-0.784, 4.086, 13.595], [-0.784, 1.362, 13.595], [-18.022, 1.362, 11.377], [-18.022, 4.086, 11.377], [-15.671, 5.448, 11.377], [-13.32, 1.362, 11.377], [-15.671, 2.724, 11.377], [-13.32, 4.086, 11.377], [-10.97, 5.448, 11.377], [-8.619, 1.362, 11.377], [-10.97, 2.724, 11.377], [-8.619, 4.086, 11.377], [-6.268, 5.448, 11.377], [-3.918, 1.362, 11.377], [-6.268, 2.724, 11.377], [-3.918, 4.086, 11.377], [-1.567, 5.448, 11.377], [-1.567, 2.724, 11.377], [0.0, 2.724, 9.163], [0.0, 0.0, 9.163], [-16.455, 1.362, 9.163], [-14.104, 2.724, 9.163], [-16.455, 4.086, 9.163], [-14.104, 0.0, 9.163], [-11.753, 1.362, 9.163], [-9.403, 2.724, 9.163], [-11.753, 4.086, 9.163], [-9.403, 0.0, 9.163], [-7.052, 1.362, 9.163], [-4.701, 2.724, 9.163], [-7.052, 4.086, 9.163], [-4.701, 0.0, 9.163], [-2.351, 1.362, 9.163], [-2.351, 4.086, 9.163], [-0.784, 4.086, 7.0], [-0.784, 1.362, 7.0], [-17.238, 2.724, 7.0], [-14.888, 4.086, 7.0], [-17.238, 5.448, 7.0], [-14.888, 1.362, 7.0], [-12.537, 2.724, 7.0], [-10.186, 4.086, 7.0], [-12.537, 5.448, 7.0], [-10.186, 1.362, 7.0], [-7.836, 2.724, 7.0], [-5.485, 4.086, 7.0], [-7.836, 5.448, 7.0], [-5.485, 1.362, 7.0], [-3.134, 2.724, 7.0], [-3.134, 5.448, 7.0]]}, "structure_after_dft": {"cell_A": [[0.0, 5.448, 0.0], [-18.805, 0.0, 0.0], [0.0, 0.0, 31.458]], "symbols": ["Zr", "Zr", "Se", "Se", "Se", "Se", "Se", "Se", "Zr", "Zr", "Se", "Se", "Se", "Se", "Se", "Se", "Zr", "Zr", "Se", "Se", "Se", "Se", "Se", "Se", "Zr", "Zr", "Se", "Se", "Se", "Se", "Se", "Se", "Zr", "Zr", "Se", "Se", "Se", "Se", "Se", "Se", "Ir", "Ir", "Ir", "Ir", "Ir", "Ir", "Ir", "Ir", "Ir", "Ir", "Ir", "Ir", "Ir", "Ir", "Ir", "Ir", "Ir", "Ir", "Ir", "Ir", "Ir", "Ir", "Ir", "Ir", "Ir", "Ir", "Ir", "Ir", "Ir", "Ir", "Ir", "Ir", "Ir", "Ir", "Ir", "Ir", "Ir", "Ir", "Ir", "Ir", "Ir", "Ir", "Ir", "Ir", "Ir", "Ir", "Ir", "Ir", "Ir", "Ir", "Ir", "Ir", "Ir", "Ir", "Ir", "Ir", "Ir", "Ir", "Ir", "Ir", "Ir", "Ir", "Ir", "Ir", "Ir", "Ir", "Ir", "Ir", "Ir", "Ir", "Ir", "Ir", "Ir", "Ir", "Ir", "Ir", "Ir", "Ir", "Ir", "Ir"], "positions_A": [[-27.19, 3.411, 22.736], [-25.35, 6.376, 19.687], [-27.082, 4.787, 18.085], [-25.325, 4.647, 24.339], [-27.332, 7.581, 18.132], [-25.27, 7.729, 24.31], [-27.171, 6.142, 21.723], [-25.353, 9.0, 20.728], [-23.438, 3.52, 22.682], [-21.505, 6.416, 19.689], [-23.424, 5.131, 18.28], [-21.569, 4.667, 24.354], [-23.444, 7.9, 18.289], [-21.606, 7.749, 24.326], [-23.436, 6.28, 21.655], [-21.511, 9.03, 20.745], [-19.679, 3.446, 22.769], [-17.815, 6.031, 19.823], [-19.706, 4.919, 18.17], [-17.74, 4.549, 24.365], [-19.522, 7.704, 18.205], [-17.827, 7.639, 24.386], [-19.713, 6.19, 21.758], [-17.812, 8.784, 20.811], [-15.906, 3.282, 22.74], [-14.047, 5.779, 19.64], [-16.068, 4.401, 18.275], [-14.008, 4.453, 24.322], [-15.962, 7.172, 18.247], [-14.017, 7.532, 24.341], [-15.877, 5.978, 21.721], [-14.043, 8.621, 20.734], [-12.147, 3.265, 22.701], [-10.232, 5.933, 19.756], [-12.048, 4.362, 18.276], [-10.314, 4.524, 24.322], [-12.112, 7.134, 18.263], [-10.239, 7.611, 24.353], [-12.158, 5.958, 21.675], [-10.235, 8.725, 20.757], [-16.438, 4.131, 15.849], [-16.432, 1.396, 15.837], [-14.1, 2.745, 15.763], [-11.762, 4.136, 15.856], [-14.096, 0.013, 15.789], [-11.77, 1.403, 15.85], [-9.408, 2.702, 15.803], [-7.043, 4.1, 15.8], [-9.399, -0.019, 15.832], [-7.043, 1.38, 15.824], [-4.692, 2.67, 15.859], [-2.352, 4.069, 15.773], [-4.692, -0.045, 15.851], [-2.347, 1.355, 15.796], [-0.002, 2.671, 15.835], [-0.01, -0.047, 15.841], [-17.238, 0.0, 13.647], [-17.238, 2.724, 13.647], [-14.888, 4.086, 13.647], [-12.537, 0.0, 13.647], [-14.888, 1.362, 13.647], [-12.537, 2.724, 13.647], [-10.186, 4.086, 13.647], [-7.836, 5.448, 13.647], [-10.186, 1.362, 13.647], [-7.836, 2.724, 13.647], [-5.485, 4.086, 13.647], [-3.134, 5.448, 13.647], [-5.485, 1.362, 13.647], [-3.134, 2.724, 13.647], [-0.784, 4.086, 13.647], [-0.784, 1.362, 13.647], [-18.022, 1.362, 11.436], [-18.022, 4.086, 11.436], [-15.671, 5.448, 11.436], [-13.32, 1.362, 11.436], [-15.671, 2.724, 11.436], [-13.32, 4.086, 11.436], [-10.97, 5.448, 11.436], [-8.619, 1.362, 11.436], [-10.97, 2.724, 11.436], [-8.619, 4.086, 11.436], [-6.268, 5.448, 11.436], [-3.918, 1.362, 11.436], [-6.268, 2.724, 11.436], [-3.918, 4.086, 11.436], [-1.567, 5.448, 11.436], [-1.567, 2.724, 11.436], [0.0, 2.724, 9.232], [0.0, 0.0, 9.232], [-16.455, 1.362, 9.232], [-14.104, 2.724, 9.232], [-16.455, 4.086, 9.232], [-14.104, 0.0, 9.232], [-11.753, 1.362, 9.232], [-9.403, 2.724, 9.232], [-11.753, 4.086, 9.232], [-9.403, 0.0, 9.232], [-7.052, 1.362, 9.232], [-4.701, 2.724, 9.232], [-7.052, 4.086, 9.232], [-4.701, 0.0, 9.232], [-2.351, 1.362, 9.232], [-2.351, 4.086, 9.232], [-0.784, 4.086, 7.072], [-0.784, 1.362, 7.072], [-17.238, 2.724, 7.072], [-14.888, 4.086, 7.072], [-17.238, 5.448, 7.072], [-14.888, 1.362, 7.072], [-12.537, 2.724, 7.072], [-10.186, 4.086, 7.072], [-12.537, 5.448, 7.072], [-10.186, 1.362, 7.072], [-7.836, 2.724, 7.072], [-5.485, 4.086, 7.072], [-7.836, 5.448, 7.072], [-5.485, 1.362, 7.072], [-3.134, 2.724, 7.072], [-3.134, 5.448, 7.072]]}}], "notes_on_the_results": {"notes": ["in the slab's own method the sheet's conduction edge lies at −0.06 eV from the Fermi level, so with 0.1 eV of smearing electrons enter that band and hold the Fermi level there; the electron barrier uses HSE06's edge with its spin–orbit shift, which lies at +0.26 eV from that one", "a bond in the sheet has changed by over 10%, so the barriers only say where the free sheet's edges would lie"]}, "run_times": ["starting structure from the learned potential PET-MAD, 2 runs (104 to 120 atoms): 150 to 165 s each on 16 vCPUs (AMD EPYC).", "r²SCAN+rVV10 relaxation in our DFT code, 2 runs (104 to 120 atoms): 1,000 to 2,601 s each on 60 vCPUs (Intel Xeon).", "r²SCAN+rVV10 single point in our DFT code, 2 runs (104 to 120 atoms): 159 to 425 s each on 60 vCPUs (Intel Xeon).", "r²SCAN+rVV10 single points on the whole and its two parts in our DFT code, 2 runs (104 to 120 atoms): 424 to 589 s each on 60 vCPUs (Intel Xeon)."]}